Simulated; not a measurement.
{"formula": "Tm2CdS4", "space_group": "Fd-3m", "property": "relaxed structure and ground state", "method": {"name": "MS2", "program": "VASP 6.6.1", "in_general": "The crystal is relaxed with density functional theory in VASP, a plane-wave PAW code, using MS2, a meta-GGA functional, with spin. DFT starts from a learned potential's guess (PET-MAD or PET-OMat) where that lies near the starting structure, and from the starting structure too where the guess goes far. A few collinear magnetic orders are tried wherever a moment survives, and the relaxation keeps the starting symmetry unless such an order lowers it. All this is at 0 K, for perfectly ordered crystals, without zero-point energy, spin–orbit coupling, a Hubbard U or long-range dispersion forces. VASP gives the energies, forces and stresses, and our own optimiser moves the atoms and the cell, with the stress corrected for the finite cutoff. In our tests, runs on one structure settled in states up to 0.17 eV per atom apart, and volumes were up to 8% too small.", "caveats": ["Tm's empty 4f level may really lie below the conduction band, and narrow the gap.", "Holding 4f in the core can leave false steps in formation energy against La and Lu, which keep it in the valence. We haven't measured them in MS2. A frozen 4f shell overstates the lanthanides' contraction. In our r²SCAN tests against measured cells, insulators' volumes were typically 2% too large with Pr or Nd and 1 to 2% too small with Dy to Tm, against 0.5% too large with Y, La or Lu.", "Our PAW files hold the 4f electrons of Tm in the core, as those of a trivalent ion, so its 4f moments and levels are left out unless a method treats that shell by name."]}, "notes": ["Tm is calculated as trivalent, with its 4f electrons held in the core, so their moment and levels are left out.", "Holding 4f in the core can leave false steps in formation energy against La and Lu, which keep it in the valence. We haven't measured them in MS2. A frozen 4f shell overstates the lanthanides' contraction. In our r²SCAN tests against measured cells, insulators' volumes were typically 2% too large with Pr or Nd and 1 to 2% too small with Dy to Tm, against 0.5% too large with Y, La or Lu. Tm's empty 4f level may really lie below the conduction band, and narrow the gap."], "structure": {"origin_choice": 2, "cell": {"a": 11.085}, "sites": [["Tm", "16c", 0, 0, 0], ["Cd", "8b", 0.375, 0.375, 0.375], ["S", "32e", 0.2421, 0.2421, 0.2421]], "relaxed_in": "MS2", "starting_structure": "a calculated one from the Materials Project", "before_relaxation": {"space_group": "Fd-3m", "origin_choice": 2, "cell": {"a": 11.115}, "sites": [["Tm", "16c", 0, 0, 0], ["Cd", "8b", 0.375, 0.375, 0.375], ["S", "32e", 0.242, 0.242, 0.242]]}}, "values": {"volume_Å3_per_atom": 24.32, "density_g_per_cm3": 5.64, "formation_energy_eV_per_atom": -1.776, "band_gap_eV": 1.47, "least_direct_gap_eV": 1.47, "magnetic_order_without_4f_moments": "none"}, "notes_on_the_results": {"notes": ["Relaxed Tm₂CdS₄: space group Fd-3m, 14 atoms in the primitive cell, 24.32 Å³ per atom, 5.64 g/cm³", "Neighbours: Tm has 6 S at 2.69 Å [TmS₆ octahedron, angles 86 to 94°]. Cd has 4 S at 2.55 Å [CdS₄ tetrahedron]. S has 1 Cd at 2.55 Å and 3 Tm at 2.69 Å. The shortest Tm–Tm distance is 3.92 Å.", "Formation energy: −1.776 eV per atom, from hcp Tm (space group P6_3/mmc), hcp Cd (space group P6_3/mmc) and orthorhombic S₈ (space group Fddd).", "Magnetism: no moments survive from a start with parallel spins. Tm's 4f moment is left out, since its 4f electrons are held in the core.", "Band gap (MS2): 1.47 eV, direct, at Γ."]}, "run_times": {"this_calculation": ["The learned potential PET-OMat, first guess at the structure, which DFT may not use (14 atoms): 7 s on 4 vCPUs (AMD EPYC).", "VASP, MS2 single point, 2 runs (14 atoms): 3.2 min (4×4×4 k-mesh) and 3.4 min (16 k-points, spin-polarised, light settings) on 4 vCPUs (AMD EPYC).", "The learned potential PET-OMat, finite-difference Hessian to precondition DFT's relaxation (14 atoms): 8 s on 4 vCPUs (AMD EPYC).", "VASP, MS2 relaxation (14 atoms, 16 k-points, 3 steps): 2.5 min on 16 vCPUs (Intel Xeon).", "VASP, MS2 single point with band energies (14 atoms, 3×3×3 k-mesh, bands at 22 k-points): 9.3 min on 4 vCPUs (AMD EPYC).", "Together these used 1.7 vCPU-hours."]}}